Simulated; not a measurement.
{"formula": "CaBi2S4", "space_group": "Pnma", "property": "Bader charges", "method": {"name": "r²SCAN+rVV10, with Bader's analysis of the density", "program": "our DFT code", "known_error": "In our tests on over 100 crystals, our DFT code's and VASP's mean charges of an element differed by 0.01 e in the median, and by about 0.3 e at most, in perchlorates, where our DFT code's match a calculation with all the electrons."}, "notes": ["Sites are numbered by element in the order of the structure's list, and are given only where an element's atoms differ by 0.05 e or more.", "A Bader charge is not an oxidation state: in a salt it's usually smaller, and in an alloy it also counts how the atoms share the space.", "Our own script averages the atoms' charges, and gives any maximum of the density on a bond between two like atoms of a non-metal or metalloid to those atoms.", "The values leave out spin–orbit coupling.", "The remaining notes are on the crystal's structure and ground state.", "Without spin–orbit coupling, the gap in r²SCAN+rVV10 of a compound of Pb, Bi or Po can be far wider than the real one, as it is in PbTe and Bi₂Te₃.", "With spin–orbit coupling a gap in r²SCAN+rVV10 is usually too narrow, so it needn't be nearer the real one than the gap without."], "values": {"mean_charges_e": {"Ca": 1.55, "Bi": 1.38, "S": -1.07}, "charges_of_unlike_sites_e": {"S1": -1.15, "S2": -1.09, "S3": -1.1, "S4": -0.96}, "mean_basin_volumes_Å3": {"Ca": 13.9, "Bi": 22.1, "S": 29.4}}, "structure": {"cell": {"a": 13.52, "b": 3.936, "c": 13.21}, "sites": [["Ca", "4c", 0.125, 0.25, 0.0944], ["Bi", "4c", 0.3491, 0.25, 0.311], ["Bi", "4c", 0.3919, 0.25, 0.9226], ["S", "4c", 0.0339, 0.25, 0.894], ["S", "4c", 0.2558, 0.25, 0.4889], ["S", "4c", 0.2949, 0.25, 0.7427], ["S", "4c", 0.4794, 0.25, 0.1283]], "relaxed_in": "r²SCAN+rVV10", "starting_structure": "a calculated one from the Alexandria database"}, "ground_state": {"method": "r²SCAN+rVV10", "program": "our DFT code", "energy_above_hull_meV_per_atom": 23, "magnetic_order": "none"}, "run_times": {"this_property": ["Our DFT code, r²SCAN+rVV10 single point with Bader charges (28 atoms, 56 k-points): 26 s on 16 vCPUs (AMD EPYC)."]}}